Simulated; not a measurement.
{"formula": "LiFeW2O8", "space_group": "C2/c", "property": "magnetocrystalline anisotropy and orbital moments", "method": {"name": "r²SCAN with spin–orbit coupling, in the projected form, by second variation", "program": "dft", "known_error": "On insulators with first-row d³ or high-spin d⁵ ions in our tests, it missed the measured anisotropy by up to 0.35 meV per magnetic atom. On eight of those in the DFT code, second variation missed by up to 0.13 meV, which was half of that crystal's measured value, and gave the wrong sign for one with a tiny anisotropy. r²SCAN has no unique form for spins that can tilt. On 60 random magnets with small cells, in the DFT code but with older PAW data and coarser k-meshes, the spin–orbit part in its multicollinear form, which we trust less, differed from the projected form's by a median of 21%, and had the other sign for 6. In the projected form, second variation came within 10% of self-consistent runs for 56 of the 58 of those that had both."}, "notes": ["These values belong to the calculated collinear order, which may well not be the real one, and another order would have others.", "In the calculated order, spins are opposed in half of the Fe–Fe pairs at 4.53 Å and in all at 4.90 Å. The real crystal's pattern can be another.", "With so heavy an element, second variation can be a third off a self-consistent result.", "The anisotropy is for 0 K, and includes the dipolar energy. We haven't tested the orbital moments against measurements.", "An element's sites are numbered as they come in the structure.", "The remaining notes are on the crystal's structure and ground state.", "In our tests on oxides, the gap in r²SCAN with a U missed measured ones by 0.5 eV on average, and was about as often too wide as too narrow.", "r²SCAN+U can choose the wrong magnetic order, or give one to a crystal that really has none."], "caution": "Some of these results are doubtful; see the notes after them.", "structure": {"cell": {"a": 9.303, "b": 11.442, "c": 4.901, "beta": 90.59}, "sites": [["Li", "4e", 0, 0.1585, 0.25], ["Fe", "4e", 0, 0.6666, 0.25], ["W", "8f", 0.2469, 0.0915, 0.745], ["O", "8f", 0.1203, 0.3184, 0.088], ["O", "8f", 0.122, 0.1937, 0.6051], ["O", "8f", 0.137, 0.4408, 0.574], ["O", "8f", 0.1456, 0.0485, 0.0558]], "relaxed_in": "r²SCAN+U (U = 2.5 eV on Fe and 3 eV on W)", "starting_structure": "a measured one from the Crystallography Open Database"}, "values": {"anisotropy_constant_MJ_per_m3": 0.32, "anisotropy_energy_meV_per_magnetic_atom": 0.26, "easy_axis": "[0.72 0.05 1]", "hard_axis": "[−0.38 −0.04 1]", "direction_is_clear_of_the_known_error": false, "orbital_moments_μB": {"spins along [0.72 0.05 1]": {"Fe": 0.015}, "spins along [−0.12 1 0.05]": {"Fe": 0.014}}}, "ground_state": {"method": "r²SCAN+U", "program": "dft", "energy_above_hull_meV_per_atom": 0, "magnetic_order": "antiferromagnetic"}, "notes_on_the_results": {"notes": ["Spin–orbit coupling is added to the collinear state by second variation. In r²SCAN the spin moments within atomic spheres are Fe ±3.91, O1 ±0.07, O2 ±0.05, O3 ±0.12 μB. This calculation leaves out the U, so its moments and gap differ from the ground state's. Without spin–orbit coupling, and on a rough k-mesh, the gap is about 2.0 eV.", "The easiest direction comes out as [0.72 0.05 1]. Spins along [−0.12 1 0.05] cost 0.259 meV per magnetic atom more, and along [−0.38 −0.04 1], the hardest, 0.469. The barrier between the first two is K = 0.318 MJ/m³. In our tests on insulators semilocal functionals have missed by as much as this K, so which direction is easiest is in some doubt. The order has less symmetry than the crystal, and this is for the domain whose spins are reversed by the shortest step along [1 −1 0] and kept by that along [110].", "In meV per magnetic atom, the energy along [−0.12 1 0.05] less that along [0.72 0.05 1] is made of +0.276 from spin–orbit coupling in second variation and −0.017 from the dipolar fields between the atoms (without a sample's shape). Half the change in each element's spin–orbit energy is Li +0.000, Fe +0.139, W +0.157, O −0.017. That splits what two elements cause together equally between them, and would add up to the first part if second order were exact.", "Orbital moments are means over a site's atoms, projected on orthogonalised (Löwdin) atomic orbitals, in second variation, and positive where parallel to the atom's spin.", "The dipolar part is summed over the spin density of the run without spin–orbit coupling. It leaves out each atom's field on itself, taking an atom to be all the points that lie nearest to it. With touching spheres as the atoms, it would be −0.022 meV per magnetic atom, in place of −0.017.", "In its projected form, r²SCAN sees the spin density only along the direction that is being tested, so a tilt of the spins away from that direction has no exchange field.", "The finest k-mesh has 216 points, with a smearing of 0.05 eV. The directions are compared by their free energies at that smearing. The PAW data and the cutoff, of 594 eV, are the defaults of the DFT code."]}, "run_times": {"this_property": ["r²SCAN single point (48 atoms, 3×3×3 k-mesh, spin-polarised): 2.7 min on 8 vCPUs (Intel Xeon).", "NumPy and SciPy, dipolar sum over the spin density: 2.4 min on 8 vCPUs (Intel Xeon).", "r²SCAN single point with force-theorem magnetic anisotropy, continued from the converged state (48 atoms, 3×3×3 k-mesh, 6×6×6 k-mesh for the non-self-consistent bands, spin-polarised): 19 min on 8 vCPUs (Intel Xeon).", "Together these used 3.3 vCPU-hours."]}}